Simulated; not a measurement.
{"material": "amorphous Si₉₅C₅ at 2.349 g/cm³", "nominal_atomic_percent": {"C": 5.0, "Si": 95.0}, "how_its_cells_were_made": "Learned potentials (NEPs) cooled 6 melts of about 100 atoms (starting temperature 2100 to 2300 K) at 4.8 to 300 K/ps, at the stated density. Of several coolings of each, the amorphous one of lowest energy was annealed by the learned potential PET-MAD. The amorphous ones were 5 from NEP89 and 1 from the NEP fitted to PBEsol. VASP, in r²SCAN+rVV10 without spin, then relaxed each glass's atoms at 0 K. Springs hindered gas molecules from forming while it was hot. The density is an input. So fast a quench leaves far more dangling bonds than a real film has, and the composition may really crystallise or unmix.", "cell": "Number 3 of 6. One cell's values scatter about the glass's.", "atoms_in_the_cell": {"C": 5, "Si": 95}, "structure": {"method": "A learned potential's quench, last relaxed in r²SCAN+rVV10 by our DFT code.", "cubic_cell_side_angstrom": 12.447, "positions_angstrom": {"C": [[5.35, 1.43, 3.58], [2.99, 0.84, 10.19], [5.33, 2.95, 6.44], [3.55, 0.42, 7.23], [3.82, 3.09, 9.04]], "Si": [[7.32, 7.8, 4.34], [4.57, 11.15, 11.87], [6.56, 3.52, 0.55], [8.87, 4.01, 2.9], [2.81, 9.77, 6.23], [0.01, 4.0, 6.91], [5.49, 11.35, 9.76], [4.29, 11.6, 6.02], [9.09, 1.86, 6.87], [0.86, 2.92, 0.78], [10.6, 7.2, 1.86], [1.73, 0.61, 6.72], [9.7, 0.78, 0.99], [4.66, 6.88, 12.12], [0.21, 12.13, 11.27], [3.11, 5.81, 6.28], [3.02, 5.08, 12.4], [6.23, 1.03, 9.36], [7.26, 5.11, 6.06], [12.01, 5.43, 10.77], [10.13, 10.63, 0.55], [0.58, 3.37, 4.73], [9.79, 4.98, 11.41], [1.34, 3.95, 11.16], [9.38, 7.56, 5.41], [9.64, 9.71, 6.28], [2.08, 5.89, 3.49], [10.2, 3.98, 6.56], [4.25, 6.97, 9.8], [5.95, 6.52, 2.92], [12.35, 6.66, 0.33], [6.94, 9.95, 8.72], [0.89, 6.16, 7.1], [5.97, 8.32, 6.15], [6.59, 5.96, 0.75], [8.63, 1.7, 2.81], [4.29, 3.09, 0.12], [1.21, 8.5, 12.17], [1.34, 10.54, 2.69], [9.14, 5.54, 1.12], [0.64, 7.15, 4.91], [7.1, 3.07, 7.16], [6.72, 4.53, 3.9], [2.07, 8.1, 9.94], [6.24, 12.18, 0.76], [11.03, 6.65, 4.08], [0.95, 1.1, 4.57], [0.42, 11.31, 7.69], [7.68, 9.83, 3.33], [0.58, 2.11, 8.06], [4.48, 2.01, 10.48], [6.36, 10.64, 6.53], [8.19, 11.14, 5.16], [8.3, 11.96, 12.09], [11.85, 9.95, 11.53], [2.73, 1.53, 1.06], [11.93, 1.04, 0.61], [4.8, 9.19, 0.62], [5.09, 2.91, 4.57], [5.11, 4.84, 6.88], [7.68, 7.99, 0.0], [11.7, 10.59, 5.82], [9.06, 8.96, 1.64], [2.86, 4.08, 4.67], [2.18, 2.46, 9.59], [10.73, 8.73, 9.8], [3.43, 11.96, 8.89], [3.71, 7.46, 3.1], [5.72, 10.59, 2.39], [7.85, 6.37, 8.98], [9.11, 5.99, 7.08], [2.14, 10.0, 8.5], [2.67, 8.99, 1.52], [6.98, 4.2, 9.31], [11.89, 0.39, 9.15], [11.71, 11.69, 2.14], [0.99, 9.48, 4.8], [4.7, 4.72, 9.13], [9.28, 10.25, 8.54], [8.34, 1.09, 10.35], [1.24, 5.14, 1.51], [10.77, 4.33, 4.28], [4.56, 12.25, 3.79], [8.12, 3.3, 11.12], [9.65, 0.26, 8.63], [2.53, 12.42, 11.74], [6.08, 7.79, 8.46], [9.25, 0.75, 4.83], [0.05, 7.12, 9.13], [4.56, 1.92, 7.72], [11.38, 12.38, 4.38], [2.41, 0.19, 2.98], [6.43, 1.65, 2.13], [3.85, 7.88, 5.41], [9.12, 7.2, 10.73]]}}, "density": {"method": "It's an input.", "g_per_cm3": 2.35}, "pressure": {"method": "The static pressure at that density, in r²SCAN+rVV10 by our DFT code.", "known_error": "It was within 1.5 GPa of VASP's in 19 films. It depends on the quench, and isn't a prediction of a deposited film's stress.", "gpa": 1.3}, "thermal_conductivity": {"method": "Calculated by the harmonic theory of Allen and Feldman, in r²SCAN+rVV10 without spin, by our plane-wave PAW DFT code. That relaxed the cell's atoms again at its volume, to 0.003 eV/Å, and found its force constants by perturbation theory, at 500 eV and the k-point (¼, ¼, ¼). They were interpolated to 4×4×4 wavevectors, with the long-ranged forces of the Born charges. A mode's diffusivity sums its couplings to the others by the heat flux, and we gave that sum's delta function a Gaussian's standard deviation of 1.2 meV, which is four spacings of the lower half of the modes. The modes have Bose–Einstein statistics, and the structure is frozen at every temperature. Anharmonicity, the long free paths of sound waves, any electrons' heat and a film's interfaces are left out.", "known_error": "It failed its check, and can read far too low. For 17 films of silicon nitride, silicon and carbon at room temperature, it gave a median 0.7 of the measured value, and 0.4 to 1.0 for eight in ten. It told them apart no better than one constant does. Hydrogenated silicon came out at a third of the measured value, and a bulk diamond-like carbon at under a tenth. Three carbon films read 0.8 to 1.5 at room temperature, and 0.4 to 0.9 at 100 K.", "cautions": ["Some of these results are doubtful; see the notes after them."], "at_300_k_w_per_m_k": 0.762, "along_x_y_and_z_at_300_k_w_per_m_k": [0.829, 0.775, 0.682], "by_temperature_w_per_m_k": {"100 K": 0.45, "150 K": 0.597, "200 K": 0.681, "250 K": 0.731, "300 K": 0.762, "400 K": 0.797, "500 K": 0.814, "600 K": 0.824}, "notes_on_the_results": {"cautions": ["In this cell, some interpolated modes away from Γ are imaginary, and are left out.", "In this cell, halving or doubling the Gaussian changes the value at 300 K by 13%.", "In this cell, halving or doubling the Gaussian changes the value at 100 K by 20%."]}}, "dielectric_response": {"method": "Perturbation theory in r²SCAN+rVV10 by our DFT code, on a shifted 2×2×2 mesh, with the ions' part from the harmonic modes at Γ. One soft mode can dominate that part in a cell.", "known_error": "These weren't checked against measurements, and defect levels in a quenched cell's gap can inflate them. In 16 cells the electronic constant was a median 7% above that of a method in VASP, and the static one 11%. In this cell, the program warned that the k-points may be too few for this response.", "electronic_dielectric_constant": 18.9, "static_dielectric_constant": 20.8, "mean_born_charges_e": {"C": -3.62, "Si": 0.19}}, "run_times": ["r²SCAN+rVV10 relaxation, perturbation theory with a field and Allen–Feldman sums in our DFT code (100 atoms): 1,618 s on 16 vCPUs (AMD EPYC)."]}